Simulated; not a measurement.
{"formula": "Sr4Cu2Fe3O8Se2", "space_group": "I4/mmm", "property": "phonon spectrum", "method": {"name": "harmonic phonons by finite displacements in r²SCAN", "program": "The DFT code for the forces and phonopy 4.13 for the interpolation, with our own scripts for the force constants and sums", "known_error": "In our tests on crystals that r²SCAN makes magnetic metals, the highest optical frequency at Γ, without any longitudinal shift, was typically 4% from the measured one and at worst 19% (12 crystals), but it gave a stable ferromagnet (hcp Co) a large imaginary mode in two programs."}, "notes": ["The force constants are from frozen waves at 6 distinct wavevectors, on a superlattice that is at least 11 Å across. The softest waves were calculated again with more k-points.", "In its magnetic state the force constants repeat in a cell 2 times the primitive one, in which modes are counted.", "The electrons are smeared by 0.15 eV, which weakens any anomaly that comes from the Fermi surface.", "The modes are counted in a larger cell than the crystal's primitive one, and each wave holds several of the crystal's own. So Γ, the zone's boundary and a wave that doubles the cell are here the larger cell's, and no frequency counts as the crystal's value at one of those.", "The sums over the modes are given whether or not the crystal survives to each temperature, and leave out anharmonicity, thermal expansion, the electrons' part and the spins' part.", "The forces are those of its calculated ferrimagnetic order at 0 K.", "The k-points can move a metal's low modes far: in our tests a denser mesh raised one by half in one metal, and made a large imaginary one real in another.", "An instability that the Fermi surface causes between the calculated wavevectors could be missed, as could a weak one to a uniform strain.", "The Debye temperature is that of a Debye spectrum with the same mean frequency, and can lie far from the usual one, which rests on the sound waves.", "Wavevectors q are in the reciprocal axes of the conventional cell.", "The remaining notes are on the crystal's structure and ground state.", "r²SCAN binds monovalent Cu in oxides too weakly against divalent Cu and the metal, by about 0.1 eV for each Cu atom in our test against measurement. So it makes Cu₂O unstable against CuO and Cu, though the real one is stable.", "Without a U, r²SCAN can turn an insulating oxide or halide with moments into a metal.", "r²SCAN can give a metal moments that are too large, or that the real one lacks, and can choose the wrong order."], "caution": "Some of these results are doubtful; see the notes after them.", "structure": {"cell": {"a": 3.896, "c": 36.241}, "sites": [["Sr", "4e", 0, 0, 0.3426], ["Sr", "4e", 0, 0, 0.4483], ["Cu", "4d", 0, 0.5, 0.25], ["Fe", "2a", 0, 0, 0], ["Fe", "4e", 0, 0, 0.1061], ["O", "4c", 0, 0.5, 0], ["O", "4e", 0, 0, 0.0552], ["O", "8g", 0, 0.5, 0.117], ["Se", "4e", 0, 0, 0.2083]], "relaxed_in": "r²SCAN", "starting_structure": "a calculated one from the Open Quantum Materials Database"}, "values": {"has_imaginary_modes": false, "highest_frequency_cm-1": 715, "dispersion_in_the_larger_cell_cm-1": {"(ζ, 0, 0)": {"ζ = 0": [0, 0, 0, 47, 47, 56, 56, 61, 68, 68, 71, 71, 72, 83, 83, 86, 86, 87, 92, 92, 97, 98, 98, "…", 602, 654, 676, 682, 703], "ζ = 1/2*": [58, 58, 65, 65, 65, 65, 69, 69, 73, 73, 90, 93, 95, 95, 96, 96, 97, 99, 101, 101, 102, "…", 543, 649, 670, 671, 683], "ζ = 1": [24, 24, 30, 30, 33, 45, 66, 66, 71, 71, 71, 71, 71, 73, 73, 87, 91, 91, "…", 602, 654, 678, 683, 704]}, "(ζ, ζ, 0)": {"ζ = 0": [0, 0, 0, 47, 47, 56, 56, 61, 68, 68, 71, 71, 72, 83, 83, 86, 86, 87, 92, 92, 97, 98, 98, "…", 602, 654, 676, 682, 703], "ζ = 1/4*": [61, 61, 64, 66, 69, 74, 76, 76, 77, 78, 79, 84, 87, 88, 94, "…", 610, 658, 676, 677, 715], "ζ = 1/2": [24, 24, 30, 30, 33, 45, 66, 66, 71, 71, 71, 71, 71, 73, 73, 87, 91, 91, "…", 602, 654, 678, 683, 704]}, "(0, 0, ζ)": {"ζ = 0": [0, 0, 0, 47, 47, 56, 56, 61, 68, 68, 71, 71, 72, 83, 83, 86, 86, 87, 92, 92, 97, 98, 98, "…", 602, 654, 676, 682, 703], "ζ = 1/2*": [14, 14, 20, 39, 39, 55, 62, 62, 68, 68, 71, 72, 72, 79, 79, 87, 89, 89, 92, 92, 97, 97, "…", 602, 654, 677, 683, 704], "ζ = 1": [24, 24, 30, 30, 33, 45, 66, 66, 71, 71, 71, 71, 71, 73, 73, 87, 91, 91, "…", 602, 654, 678, 683, 704]}}, "density_of_states": {"bin_width_cm-1": 40, "percent_of_modes": [0, 8, 18, 10, 14, 7, 7, 7, 6, 5, 3, 3, 4, 3, 1, 1, 3, 1]}, "mean_frequency_cm-1": 249, "mean_frequency_by_element_cm-1": {"Sr": 131, "Cu": 111, "Fe": 258, "O": 365, "Se": 142}, "debye_temperature_of_the_mean_frequency_K": 477, "widest_gap_cm-1": 35, "branch_groups": [{"branches": 110, "range_cm-1": [0, 614], "kinetic_energy_percent": {"O": 40, "Sr": 22, "Fe": 16, "Cu": 11, "Se": 11}}, {"branches": 1, "range_cm-1": [649, 659], "kinetic_energy_percent": {"O": 93}}, {"branches": 3, "range_cm-1": [670, 715], "kinetic_energy_percent": {"O": 91}}], "zero_point_energy_meV_per_atom": 46.2, "vibrational_free_energy_meV_per_atom": {"50 K": 46, "100 K": 43, "200 K": 28, "298 K": 4, "600 K": -109, "1000 K": -317}, "vibrational_entropy_J_per_K_mol_atoms": {"50 K": 2.6, "100 K": 8.6, "200 K": 19.4, "298 K": 27.5, "600 K": 43.5, "1000 K": 55.9}, "isochoric_heat_capacity_J_per_K_mol_atoms": {"50 K": 5.4, "100 K": 12.1, "200 K": 18.8, "298 K": 21.6, "600 K": 24.0, "1000 K": 24.6}, "isochoric_specific_heat_at_298_K_J_per_g_K": 0.44, "mean_on_site_force_constant_N_per_m": {"Sr": 106, "Cu": 54, "Fe": 260, "O": 149, "Se": 105}, "rms_displacement_along_one_axis_at_298_K_Å": {"Sr": 0.088, "Cu": 0.121, "Fe": 0.069, "O": 0.099, "Se": 0.094}, "rms_displacement_along_one_axis_at_0_K_Å": {"Sr": 0.041, "Cu": 0.053, "Fe": 0.038, "O": 0.062, "Se": 0.043}, "rms_displacement_by_axis_at_298_K_Å": {"Sr": {"c": 0.094, "perpendicular to c": 0.085}, "Cu": {"c": 0.127, "perpendicular to c": 0.118}, "Fe": {"c": 0.069, "perpendicular to c": 0.069}, "O": {"c": 0.108, "perpendicular to c": 0.094}, "Se": {"c": 0.094, "perpendicular to c": 0.093}}}, "ground_state": {"method": "r²SCAN", "program": "dft", "energy_above_hull_meV_per_atom": 3, "magnetic_order": "ferrimagnetic"}, "notes_on_the_results": {"notes": ["At Γ the optical modes are at 47 (×2), 56, 56, 61, 68, 68, 71, 71, 72, 83, 83, 86 (×2), 87, 92, 92, 97, 98, 98, 100 (×2), 103, 103, 107, 112, 122, 122, 128, 136, 136, 145, 148 (×2), 148, 150, 152, 152, 158, 161, 170 (×2), 172 (×2), 173, 175, 177, 178, 180, 181, 181, 182, 187, 190, 190, 198, 198, 207, 207, 211, 228, 239, 242, 242, 248, 252, 252, 254, 254, 255, 264 (×2), 281, 281, 297, 297, 299, 311, 311, 315, 315, 319 (×2), 320, 320, 328 (×2), 328, 356, 372 (×2), 378 (×2), 410, 439, 443, 507, 508, 509, 520, 520, 520, 520, 537 (×2), 571, 602, 654, 676, 682 and 703 cm⁻¹.", "On the zone's boundary, where a wave doubles the cell, the lowest mode at each point is 24 cm⁻¹ at q = (0, 0, 1), 58 cm⁻¹ at q = (1/2, 0, 1/2), 61 cm⁻¹ at q = (1/4, 1/4, 0), 61 cm⁻¹ at q = (1/4, 1/4, 1/2) and 61 cm⁻¹ at q = (1/4, 1/4, 1). The softest has 52% of its kinetic energy on Sr, 26% on Fe and 18% on O, and moves the atoms mostly perpendicular to c.", "It's calculated as a metal, without LO–TO splitting, so if the real crystal has a gap, the top of each band of modes may be too low.", "The dispersion's lines are in the reciprocal axes of the conventional cell, and run from Γ up to the wave that doubles the cell in which modes are counted, so each point also has the modes that are folded onto it. A point with * is interpolated, which is least sure for the lowest branches, and can make a real mode imaginary. The moments make some equivalent directions unlike. Each line is only one of those, and its indices don't say which. Only the lowest and the highest modes are listed, and … stands for the rest.", "The remaining notes are on the crystal's structure and ground state.", "In its magnetic order, a distortion shifts atoms by up to 0.07 Å, which is averaged out in the structure that is given."]}, "run_times": {"this_property": ["r²SCAN single point, 81 runs (spin-polarised): from 2.5 min (38 atoms, 240 k-points) to 13 min (76 atoms, 80 k-points) on 16 vCPUs, summing to 10 h.", "r²SCAN single point, 96 runs (76 atoms, spin-polarised): from 3.8 min (80 k-points) to 11 min (120 k-points) on 32 vCPUs, summing to 9.7 h.", "phonopy, phonon spectrum and thermal properties from given force constants (38 atoms): 4 s on 4 vCPUs (AMD EPYC).", "phonopy, phonon density of states from given force constants (38 atoms): 2 s on 4 vCPUs (AMD EPYC).", "phonopy, phonon dispersion from given force constants (38 atoms): 2 s on 4 vCPUs (AMD EPYC).", "Together these used 476 vCPU-hours."]}}